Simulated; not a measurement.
{"material": "amorphous Sn₅₈In₂₄Ga₁₈ oxide", "nominal_atomic_percent": {"Ga": 6.45, "In": 8.6, "O": 64.16, "Sn": 20.79}, "how_its_cells_were_made": "The learned potential PET-MAD-S 1.6 cooled 6 melts of about 101 atoms (starting temperature 3400 to 4200 K) at 74 to 93 K/ps, with its pressure corrected to DFT's, to 45% of their starting temperature, and then to 300 K in a few ps. VASP, in r²SCAN+rVV10 without spin, then relaxed each glass's atoms and volume at 0 K. Springs kept the hot anions from pairing. So fast a quench leaves more disorder than a real glass has, and the composition may really crystallise or unmix.", "cell": "Number 2 of 6. One cell's values scatter about the glass's.", "atoms_in_the_cell": {"Ga": 6, "In": 8, "O": 63, "Sn": 21}, "structure": {"method": "A learned potential's quench, last relaxed in r²SCAN+rVV10 by our DFT code.", "cubic_cell_side_angstrom": 10.761, "positions_angstrom": {"Ga": [[2.13, 6.83, 3.9], [4.99, 4.67, 1.02], [5.52, 10.54, 7.96], [2.3, 5.41, 6.36], [8.56, 0.46, 7.79], [0.38, 10.34, 1.19]], "In": [[0.07, 0.02, 4.77], [3.65, 1.86, 2.51], [8.39, 1.78, 2.34], [3.56, 3.89, 8.83], [8.09, 6.72, 8.24], [0.5, 5.47, 9.42], [2.04, 4.37, 1.43], [6.13, 1.37, 5.37]], "O": [[7.02, 0.25, 9.29], [7.94, 5.05, 6.74], [5.15, 5.29, 8.19], [0.5, 7.72, 3.25], [7.06, 10.52, 6.69], [1.8, 7.43, 9.16], [9.29, 9.35, 4.66], [2.83, 8.5, 4.5], [2.57, 1.98, 8.4], [9.54, 3.89, 5.04], [5.98, 5.73, 4.34], [7.93, 2.3, 7.38], [1.76, 2.64, 2.61], [7.88, 3.91, 2.75], [6.47, 7.69, 7.2], [1.06, 0.97, 0.1], [3.5, 5.06, 0.01], [9.11, 2.96, 0.65], [7.24, 0.73, 3.81], [2.99, 7.26, 2.18], [3.77, 1.82, 0.39], [9.5, 0.84, 9.39], [6.56, 0.86, 1.33], [4.98, 8.87, 1.65], [10.22, 3.6, 8.52], [2.96, 5.31, 4.51], [0.6, 8.73, 6.48], [1.26, 10.32, 2.83], [9.36, 0.19, 1.27], [9.94, 0.93, 6.52], [10.1, 1.62, 3.62], [1.04, 6.28, 0.69], [3.66, 3.87, 6.49], [6.18, 8.9, 4.27], [10.1, 6.87, 8.56], [4.53, 7.54, 9.99], [6.18, 3.37, 0.49], [0.52, 4.89, 2.83], [0.88, 6.18, 5.37], [9.09, 6.07, 0.63], [4.59, 10.72, 9.59], [8.72, 7.4, 6.28], [4.69, 0.97, 6.77], [4.36, 9.18, 7.4], [6.3, 5.93, 1.16], [7.66, 4.9, 9.4], [2.46, 9.48, 0.58], [7.57, 9.01, 1.4], [10.47, 9.04, 10.68], [3.15, 7.08, 6.74], [9.11, 9.43, 8.32], [2.09, 0.22, 5.64], [1.8, 10.01, 8.39], [5.39, 2.71, 8.79], [1.07, 3.73, 10.51], [4.18, 4.0, 2.5], [6.37, 3.42, 5.51], [4.1, 2.28, 4.54], [1.92, 4.89, 8.06], [7.42, 8.12, 9.77], [9.0, 6.41, 3.79], [4.33, 0.03, 3.12], [1.1, 2.91, 5.79]], "Sn": [[6.72, 3.92, 7.85], [9.81, 2.91, 6.75], [7.45, 8.79, 5.7], [2.68, 0.44, 9.8], [2.92, 1.94, 6.34], [0.23, 8.69, 8.64], [7.85, 4.54, 0.67], [3.08, 9.31, 2.62], [5.71, 1.52, 10.43], [0.4, 3.25, 3.93], [4.71, 7.23, 7.95], [10.25, 7.57, 5.09], [2.58, 9.14, 6.46], [6.3, 10.07, 2.66], [7.78, 4.91, 4.6], [2.66, 7.46, 0.15], [10.23, 6.45, 2.12], [6.18, 7.79, 0.49], [4.66, 4.28, 4.61], [10.49, 2.34, 10.12], [8.55, 9.87, 10.42]]}}, "density": {"method": "The volume that VASP's r²SCAN+rVV10 gave after the learned potential's quench.", "known_error": "It was 4% from the measured density (root mean square) in 45 oxide glasses and dense films.", "g_per_cm3": 6.45}, "thermal_conductivity": {"method": "Calculated by the harmonic theory of Allen and Feldman, in r²SCAN+rVV10 without spin, by our plane-wave PAW DFT code. That relaxed the cell's atoms again at its volume, to 0.003 eV/Å, and found its force constants by perturbation theory, at 500 eV and Γ. They were interpolated to 4×4×4 wavevectors, with the long-ranged forces of the Born charges. A mode's diffusivity sums its couplings to the others by the heat flux, and we gave that sum's delta function a Gaussian's standard deviation of 1.1 meV, which is four spacings of the lower half of the modes. The modes have Bose–Einstein statistics, and the structure is frozen at every temperature. Anharmonicity, the long free paths of sound waves, any electrons' heat and a film's interfaces are left out.", "known_error": "It usually reads low, and it failed its check on films. For about 55 bulk oxide glasses at room temperature, it gave a median 0.8 of the measured value, and 0.65 to 1.1 for eight in ten. About a quarter of those were measured as diffusivities, which we multiplied by our own heat capacities. For 19 oxide and nitride films the median was 0.8 too, but that range was 0.5 to 1.6, and it predicted the changes between one laboratory's films no better than assuming none. In–Zn and In–Ga–Zn oxides read 0.45 to 0.75, and no oxide of Hf or Zr could be checked. Other temperatures are nearly unchecked, and the cold values can be much lower still, as Si₃N₄'s was at 100 K.", "at_300_k_w_per_m_k": 0.822, "along_x_y_and_z_at_300_k_w_per_m_k": [0.895, 0.768, 0.803], "by_temperature_w_per_m_k": {"100 K": 0.452, "150 K": 0.599, "200 K": 0.7, "250 K": 0.771, "300 K": 0.822, "400 K": 0.884, "500 K": 0.918, "600 K": 0.939}}, "dielectric_response": {"method": "Perturbation theory in r²SCAN+rVV10 by our DFT code, on a shifted 2×2×2 mesh, with the ions' part from the harmonic modes at Γ. One soft mode can dominate that part in a cell.", "known_error": "These weren't themselves checked against measurements. In 356 oxide cells both constants were a median 2% above those of a method in VASP, whose static constant erred by about 25% against measured oxides. That one was 1.6 to 1.8 times too high for five of nine films with much La or Zr, and only 0.4 to 0.6 of the four highest measured constants, those of Nb₂O₅, SrTa₂O₆, LaLuO₃ and a bismuth borate.", "electronic_dielectric_constant": 4.22, "static_dielectric_constant": 14.6, "mean_born_charges_e": {"Ga": 3.08, "In": 3.37, "O": -2.07, "Sn": 4.06}}, "run_times": ["r²SCAN+rVV10 relaxation, perturbation theory with a field and Allen–Feldman sums in our DFT code (98 atoms): 633 s on 16 vCPUs (AMD EPYC)."]}